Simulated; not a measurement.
{"formula": "K2CrHf2S6", "space_group": "C2/m", "property": "refractive index and optical absorption", "method": {"name": "r²SCAN by independent particles, moved to HSE06's gap, without excitons, local fields, phonons or spin–orbit coupling", "program": "dft", "known_error": "We have no test on magnets, and in our tests on 54 other crystals with direct gaps over 1.2 eV, it missed the refractive index measured below the gap by 3% on average."}, "notes": ["HSE06 can open a false gap in a magnetic chalcogenide, pnictide or intermetallic compound of V, Cr, Fe, Co or Ni that is really a metal, or make a real gap far too wide: in one of our tests three times the measured one.", "The onsets share the error of HSE06's gap. In our tests on 44 magnetic insulators of 3d metals, HSE06 missed the measured gap, mostly an edge of absorption, by 0.7 eV on average, and was usually too wide.", "The remaining notes are on the crystal's structure and ground state.", "r²SCAN can choose the wrong magnetic order, or give one to a crystal that really has none."], "caution": "Some of these results are doubtful; see the notes after them.", "structure": {"cell": {"a": 6.371, "b": 11.167, "c": 7.765, "beta": 105.42}, "sites": [["K", "4g", 0, 0.1614, 0], ["Cr", "2c", 0, 0, 0.5], ["Hf", "4h", 0, 0.33, 0.5], ["S", "4i", 0.2673, 0, 0.3194], ["S", "8j", 0.2369, 0.1699, 0.6929]], "relaxed_in": "r²SCAN", "starting_structure": "a calculated one from the Alexandria database"}, "values": {"refractive_index_at_long_wavelengths": 2.42, "electronic_permittivity": 5.91, "refractive_index_at_589_nm": 2.47, "refractive_index_at_589_nm_by_polarisation": {"nearly perpendicular to the ab plane": 2.23, "along b": 2.4, "at 5° from a": 2.8}, "birefringence_at_long_wavelengths": 0.529, "birefringence_at_589_nm": 0.57, "abbe_number": null, "onset_of_direct_absorption_at_1_per_μm_eV": 1.6, "onset_above_band_gap_eV": 0.11, "onset_of_direct_absorption_at_10_per_μm_eV": 1.75, "direct_absorption_at_589_nm_per_μm": 11, "efficiency_of_an_ideal_solar_cell_0.5_μm_thick_by_direct_absorption_percent": 26.2}, "ground_state": {"method": "r²SCAN", "program": "dft", "energy_above_hull_meV_per_atom": 0, "magnetic_order": "antiferromagnetic"}, "notes_on_the_results": {"notes": ["Every transition is moved up by 1.08 eV, which makes the least direct gap 1.56 eV, as in HSE06. The band gap in HSE06 is 1.49 eV, and without phonons nothing is absorbed between the two.", "The transition across r²SCAN's least direct gap is forbidden or nearly so: its Kane energy 2|p|²/m is under 0.01 eV. The first transition at that point whose mean Kane energy is 1 eV or more lies 2.11 eV higher.", "Some polarisation reaches 1 per μm at 1.58 eV, but from 2.70 to 2.85 eV none does, and only at 3.21 eV do they all. The first polarisation lies at 12° from a and the last perpendicular to the ab plane, 79° apart. In between, the strongest absorption falls back to 0.18 per μm, at 2.78 eV.", "Up to 9 eV, the mean ε₂, smoothed by 0.1 eV, has peaks of 3.2 at 1.8 eV, 7.8 at 4.7 eV and 6.2 at 7.4 eV.", "Light of 589 nm lies above the direct gap, so the index there is the real part of a complex one, which we haven't tested and which can change fast with the wavelength. The mean index doesn't rise from 656 nm to 486, where it is 2.52 and 2.23, so it has no Abbe number.", "The mean indices, the absorption, its onsets and the efficiency are from n and k averaged over the three principal polarisations, whose permittivities are the eigenvalues of the complex tensor. The electronic permittivity is the mean of those eigenvalues in the static limit, and so needn't be the mean index squared. At 589 nm the three polarisations have indices of 2.23, 2.40 and 2.80, and coefficients 4πk/λ of 0.38, 4.3 and 28 per μm. The onsets that are given for single polarisations are for linear ones, which needn't be these. Where the polarisations differ much, a real film or powder can be far from their mean, depending on its grains' size and orientation.", "Sunlight (AM1.5G) offers 29.5 mA/cm² above the band gap of 1.49 eV, of which a film 500 nm thick on a mirror, with no reflection at its front, absorbs 24.0 by direct transitions. With only the radiative loss of a perfect absorber with that gap, a film's efficiency would be 26.2%. That is as uncertain as the absorption near the edge.", "The shift exceeds the gap that it corrects, so the strength of the absorption near the edge is uncertain. Where that absorption is strong, the index is uncertain too, even at long wavelengths. In a magnet one shift for all transitions is crude, and those within an ion's own shell, which colour many such crystals, are missing.", "The remaining notes are on the crystal's structure and ground state.", "Without a U, the gap in r²SCAN of a compound with moments on an open d shell can be several times too narrow."]}, "run_times": {"this_property": ["HSE06 single point with band energies (22 atoms, 18 k-points, bands at 8 k-points, spin-polarised): 2.3 min on 16 vCPUs (Intel Xeon).", "r²SCAN single point with independent-particle optics (22 atoms, 80 k-points, 20-point k-mesh for the optics, 248 bands, k·p interpolation between the k-points, spin-polarised): 2.8 min on 16 vCPUs (Intel Xeon).", "r²SCAN single point with independent-particle optics (22 atoms, 80 k-points, 1 k-point for the optics, 58 empty bands, spin-polarised): 82 s on 16 vCPUs (Intel Xeon).", "Together these used 1.7 vCPU-hours."]}}